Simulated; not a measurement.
{"formula": "Zn5Al", "space_group": "P4/mmm", "property": "Bader charges", "method": {"name": "r²SCAN, with Bader's analysis of the density", "program": "our DFT code", "known_error": "In our tests on over 100 crystals, our DFT code's and VASP's mean charges of an element differed by 0.01 e in the median, and by about 0.3 e at most, in perchlorates, where our DFT code's match a calculation with all the electrons."}, "notes": ["Sites are numbered by element in the order of the structure's list, and are given only where an element's atoms differ by 0.05 e or more.", "A Bader charge is not an oxidation state: in a salt it's usually smaller, and in an alloy it also counts how the atoms share the space.", "Our own script averages the atoms' charges, and gives any maximum of the density on a bond between two like atoms of a non-metal or metalloid to those atoms.", "Electrons between the atoms, as in an electride, count as an atom's unless the density has a maximum there."], "values": {"mean_charges_e": {"Zn": -0.09, "Al": 0.43}, "charges_of_unlike_sites_e": {"Zn1": -0.01, "Zn2": -0.2, "Zn3": -0.01}, "mean_basin_volumes_Å3": {"Zn": 14.8, "Al": 14.0}}, "structure": {"cell": {"a": 2.756, "c": 11.562}, "sites": [["Zn", "1a", 0, 0, 0], ["Zn", "2g", 0, 0, 0.3268], ["Zn", "2h", 0.5, 0.5, 0.1623], ["Al", "1d", 0.5, 0.5, 0.5]], "relaxed_in": "r²SCAN", "starting_structure": "a calculated one from the Alexandria database"}, "ground_state": {"method": "r²SCAN", "program": "our DFT code", "energy_above_hull_meV_per_atom": 32, "magnetic_order": "none"}, "run_times": {"this_property": ["Our DFT code, r²SCAN single point with Bader charges (6 atoms, 972 k-points): 14 s on 4 vCPUs (AMD EPYC)."]}}